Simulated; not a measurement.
{"formula": "AgAsS3", "space_group": "Pnma", "property": "band gap", "method": {"name": "HSE06, without phonons or spin–orbit coupling, but for the values that name the coupling", "program": "dft", "known_error": "In our tests on 80 compounds of Cu or Ag, HSE06 missed the measured gap by 0.35 eV on average, and was usually too narrow."}, "notes": ["HSE06's band edges were sought on its k-mesh, at points where the ground state's bands lie at or near their edges, and where its own levels pointed to a narrower gap. So a place that symmetry doesn't fix is usually taken from those bands, and is only rough.", "Coordinates of k are in the reciprocal axes of the conventional cell."], "caution": "The crystal's structure or ground state is in some doubt; see the notes after the results.", "values": {"band_gap_eV": 2.07, "gap_type": "indirect", "valence_top_at": "near k = (0, 0, 0.28)", "conduction_bottom_at": "Γ", "least_direct_gap_eV": 2.11, "least_direct_gap_at": "Γ", "band_gap_with_spin_orbit_eV": 2.06}, "structure": {"cell": {"a": 11.122, "b": 6.992, "c": 6.248}, "sites": [["Ag", "4a", 0, 0, 0], ["As", "4c", 0.1878, 0.25, 0.4345], ["S", "4c", 0.1427, 0.25, 0.0878], ["S", "8d", 0.0874, 0.5112, 0.5598]], "relaxed_in": "r²SCAN+rVV10", "starting_structure": "a calculated one from the Alexandria database"}, "ground_state": {"method": "r²SCAN+rVV10", "program": "dft", "energy_above_hull_meV_per_atom": 133, "band_gap_eV": 1.36, "magnetic_order": "none"}, "notes_on_the_results": {"notes": ["At their nearest, the two edges' k-points lie 0.28 Å⁻¹ apart.", "The gap with spin–orbit coupling is HSE06's, less the 0.01 eV that the coupling takes from the gap in r²SCAN on this structure.", "The remaining notes are on the crystal's structure and ground state.", "Another structure of this formula, one built by analogy in space group C2/m, lies 30 meV per atom below the crystal."]}, "run_times": {"this_property": ["HSE06 single point with band energies (20 atoms, 32 k-points, bands at 4 k-points): 25 s on 32 vCPUs (AMD EPYC).", "r²SCAN single point, 2 runs (20 atoms): 16 s (24 k-points) and 22 s (90 k-points) on 4 vCPUs (AMD EPYC).", "r²SCAN single point with band energies, 3 runs (20 atoms, 24 k-points): from 10 s (bands at 27 k-points) to 14 s (bands at 57 k-points) on 16 vCPUs (AMD EPYC), summing to 35 s.", "r²SCAN+SOC single point with band energies (20 atoms, 24 k-points, with a search for the band edges over many further k-points): 31 s on 16 vCPUs (AMD EPYC).", "Together these used 33 vCPU-minutes.", "Of these, the runs added for a study of the band edges with spin–orbit coupling (methods run: r²SCAN, r²SCAN+SOC) used 20 vCPU-minutes.", "A calculation may also rest on runs that weren't added for it."]}}